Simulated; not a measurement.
{"step": "Mo(CH2CHCHCH2)3* + O* → Mo(CH2CHCHCH2)2(CH2CHCCH2)* + OH*", "covered_by": "O*, 16 in the cell, or 9.1 a nm²", "face": "Mo(110)", "about": "Part of a network of reactions for the thermal atomic layer deposition of Mo on itself. The slab was cut from the crystal at rev-vdW-DF2's lattice (a = 3.149 Å), and is 6.7 Å thick, with its lowest 50% of atoms held. In rev-vdW-DF2's tests of this slab with Cl, CO and an adatom, a finer k-mesh than the energies' moved an energy of adsorption by up to 0.03 eV (1.5%), a wider cell (where the site was the same) by 0.02 eV (0.8%), and more held layers by 0.02 eV (0.9%), where the percentages are of those energies' mean size. ", "method": "Plane-wave PAW DFT in our DFT code. rev-vdW-DF2 made the structures and vibrations, from starts that learned potentials proposed, and r²SCAN+rVV10, optB88-vdW and RPBE are single points on those structures. optB88-vdW is close kin to rev-vdW-DF2, so their agreement shows little. RPBE has no dispersion, so it binds large fragments too weakly, to the slab and to each other. A star marks what is adsorbed. Energies are electronic, with no zero-point energy unless they say so. PET-MAD ran with D3 dispersion. The slab is Mo100, with its lowest 50 atoms held, in a cell of 1.75 nm² by 25 Å, with a dipole correction. Its k-mesh is 2×2 shifted for structures and 3×3 for energies, which are extrapolated from a Gaussian smearing of 0.2 eV. Each energy had a search for lower electronic states. rev-vdW-DF2's also tested for a magnet, and the other methods have spin only where it found one. In a bond or a structure the slab's atoms are marked (s) and the layer's (l), and z is from the slab's highest atom under the layer alone. Atoms count as bonded within 1.22 times the sum of their covalent radii plus 0.1 Å, and hollows of different stacking aren't told apart. Wavenumbers are with the slab held still, so by the reduced mass the stretch of a bond to one of its atoms is too low, by up to about half where that atom is much the lighter. The layer is held still too, so the stretch of a heavy atom's bond to one of its light atoms can be several times too low. The layer's copies are spectators, and whatever the equation names is added to them. Every structure has that same count, which stay whole on the slab but are arranged anew, and its energy is taken against the layer alone, as its own search arranged it, which needn't be the lowest way. What is added can squeeze the spectators into the rest of a small cell, which can cost more than on a wide face at this coverage. Only a metal atom that is added, bare or in a complex, may bond to spectators, and not if one of its ligands is their like. Any other bond to one counts as another species, and so as another step. Whether such a layer would form, or last at a process's temperature, isn't tested here. Each reactant and product is at its lowest found, in a cell of its own with the whole layer. But Mo(CH2CHCHCH2)3* was sought by landing the free molecule, so a lower form may lie behind a barrier. A path may pass through such a form, and the values still count from the given one.", "the_layer_alone_in_rev-vdW-DF2": {"copies_by_their_bonds": {"O to 3 Mo": 15, "O to 4 Mo": 1}}, "search": "The learned potential PET-MAD began 18 scans and 40 guesses with the bonds half made, tried tops in 80 further arrangements of the spectators, and refined the lowest. A further search put DFT's top on the clean face among the spectators. DFT tried only the lowest few paths, and a lower one may exist. Moves between sites, of the spectators too, are taken to be faster than the step.", "known_errors": ["Against 15 barriers of small molecules on Ru, Rh, Ir and NiAl, derived from measurements (three are those of functionals that match molecular beams, one of them RPBE), the mean absolute error was 0.41 eV (46% of the mean size) in rev-vdW-DF2, 0.50 (55%) in r²SCAN+rVV10, 0.35 (39%) in optB88-vdW and 0.16 (18%) in RPBE. On average rev-vdW-DF2 put the 7 from the gas 0.56 eV (77%) too low, the 5 splittings on the surface 0.29 eV (31%) too low and the 3 recombinations 0.28 eV (22%) too high. In rev-vdW-DF2, 29 differences between them of over 0.2 eV (0.87 on average) were 58% off, and 86% had the right sign. So rev-vdW-DF2 missed our pass mark (0.2 eV and 25%, with differences under 50% off and 85% right in sign). RPBE met it. Trends between faces are barely tested. No measured case had a halogen, a precursor or a large ligand, or was on Mo or a silicide.", "In all 26 whole reactions that were checked against tabulated enthalpies (of metal halides, carbonyls and RuO₄), all four methods put the way from the gaseous precursor to the film too far uphill, by a mean 1.6 to 1.9 eV a molecule (47% to 57% of the mean size). Their spread doesn't show this error, and how it's shared among the steps is unknown.", "That check is of clean faces. Among spectators only two values were checked, water's binding among O on Ru and CO's barrier to burning among O on Rh (with 0.44 of a layer, against the measured 0.5), and the mean absolute error was 0.18 eV (20% of the mean size) in rev-vdW-DF2, 0.33 (37%) in r²SCAN+rVV10, 0.18 (21%) in optB88-vdW and 0.27 (30%) in RPBE. These are too few for a pass.", "A lower arrangement may exist. A fragment that is no step's reactant has seldom had such a start.", "Of 161 random states and tops on covered faces, a search twice as long from another seed found one lower by over 0.1 eV for 29 (18%), by 1.12 eV at most, and only a higher one for 25. It found one for 1 of the 2 that had none.", "In 14 random cases with no spin in the narrower cells, VASP's r²SCAN+rVV10 gave the saddles' heights over their two ends within 0.008 eV of this program's on average (1.0% of their mean size), and 0.04 eV at worst."], "outcome": "The top is a saddle that was converged on DFT's forces, with a negative curvature along its mode. DFT relaxations from its two sides gave the structures before and after it. Those could stop at 0.05 eV/Å, so either may be a shelf and no true minimum.", "top_above_the_reactants_eV": {"covered": {"rev-vdW-DF2": 1.41, "r²SCAN+rVV10": 1.61, "optB88-vdW": 1.36, "RPBE": 0.92, "range": "0.69 eV, 52% of their mean size (0.25 eV without RPBE)"}, "clean": {"rev-vdW-DF2": 2.7, "r²SCAN+rVV10": 2.81, "optB88-vdW": 2.71, "RPBE": 2.73}}, "rise_of_the_top_from_the_clean_face_eV": {"rev-vdW-DF2": 3.55, "r²SCAN+rVV10": 3.86, "optB88-vdW": 3.32, "RPBE": 3.41, "range": "0.54 eV, 15% of their mean size (0.54 eV without RPBE)", "signs": "agree"}, "rates": {"about": "By transition-state theory, at kT/h over the highest in free energy of the top and the two sides, with no tunnelling, diffusion or count of equivalent paths. Where two fragments meet, a constant is per site, and is to be multiplied by both coverages. The adsorbate's atoms vibrate harmonically on a rigid slab, with imaginary modes and those under 50 cm⁻¹ raised to that, which understates the entropy of what is loosely bound. They leave out the layer's own vibrations and the entropy of its arrangements. The products apart have no energy here, so no rise to them is counted.", "°C": [200, 300, 400], "forward": {"rev-vdW-DF2_zero_point_change_to_the_top_eV": -0.15, "rev-vdW-DF2_prefactor_over_the_top_at_300_°C_per_s": "3.1e+14", "log10_rate_constant_per_s": {"rev-vdW-DF2": [0.9, 3.4, 5.2], "r²SCAN+rVV10": [-1.2, 1.6, 3.7], "optB88-vdW": [1.5, 3.9, 5.6], "RPBE": [6.2, 7.7, 8.9], "range": [7.4, 6.1, 5.2], "range_without_RPBE": [2.7, 2.3, 1.9]}}}, "in_rev-vdW-DF2": {"apart": {"Mo(CH2CHCHCH2)3*": "Mo to 4 Mo; C to 2 Mo (×6); H to 1 Mo (×2); C to 1 Mo (×2); Mo to a spectator's O", "O*": "O to 3 Mo"}, "along_the_path": {"before": {"eV_against_the_top_on_the_structures_mesh": -1.26, "parting_C27–H28_Å": 1.1, "forming_H28–O32_Å": 2.56, "bonded": "Mo to 4 Mo; C to 2 Mo (×4); C to 1 Mo (×3); O to 3 Mo; Mo to a spectator's O"}, "top": {"eV_against_the_top_on_the_structures_mesh": 0.0, "parting_C27–H28_Å": 1.42, "forming_H28–O32_Å": 1.28, "bonded": "Mo to 4 Mo; C to 2 Mo (×3); C to 1 Mo (×3); C to 3 Mo; H to 1 Mo; O to 3 Mo"}, "after": {"eV_against_the_top_on_the_structures_mesh": -0.89, "parting_C27–H28_Å": 2.91, "forming_H28–O32_Å": 0.98, "bonded": "Mo to 4 Mo; C to 2 Mo (×3); C to 1 Mo (×3); C to 3 Mo; O to 3 Mo"}}, "at_the_top": {"bonds_to_the_slab_Å": {"Mo1–Mo(s)": [2.55, 2.81, 2.9, 3.2], "C2–Mo(s)": [2.42, 2.61], "C5–Mo(s)": [2.25], "C7–Mo(s)": [2.58, 2.58, 2.67], "C9–Mo(s)": [2.24], "C22–Mo(s)": [2.26], "C25–Mo(s)": [2.32, 2.44], "C27–Mo(s)": [2.32, 2.44], "H28–Mo(s)": [2.01], "O32–Mo(s)": [2.05, 2.14, 2.16]}, "own_bonds_Å": {"C2–C5": 1.43, "C5–C7": 1.44, "Mo1–C9": 2.39, "C7–C9": 1.49, "Mo1–H11": 2.11, "C12–C15": 1.35, "Mo1–C17": 2.53, "C15–C17": 1.46, "Mo1–C19": 2.36, "C17–C19": 1.39, "Mo1–C22": 2.32, "Mo1–H24": 1.97, "C22–H24": 1.16, "C22–C25": 1.47, "Mo1–C27": 2.34, "C25–C27": 1.51, "Mo1–C29": 2.25, "C27–C29": 1.46}, "bader_charge_e": -1.82, "bader_charges_e": {"Mo1": 0.88, "C2": -0.29, "C5": -0.16, "C7": -0.23, "C9": -0.4, "C12": -0.04, "C15": -0.03, "C17": -0.11, "C19": -0.21, "C22": -0.36, "C25": -0.31, "C27": -0.58, "C29": -0.21, "O32": -1.04}, "work_function_eV": {"the_layer_alone": 5.62, "with_it": 4.75}, "wavenumbers_cm-1": "1407i 26 61 104 112 127 132 152 172 181 188 210 228 230 244 252 286 295 296 313 338 350 372 389 404 416 441 448 493 511 518 528 559 599 610 617 672 707 726 735 786 810 858 862 865 885 893 901 906 922 946 962 985 991 1005 1016 1040 1054 1069 1078 1082 1096 1143 1146 1183 1201 1227 1289 1295 1355 1362 1376 1386 1396 1413 1435 1479 1493 1600 2336 2769 2903 2959 2984 2996 3007 3011 3024 3041 3053 3067 3079 3084 3094 3114 3141", "to_the_nearest_spectators_Å": ["H20–O(l) 2.18", "H3–O(l) 2.22", "H8–O(l) 2.28"], "structure_Å": "Mo1 0.00 0.00 2.07; C2 -2.41 -4.82 1.96; H3 -2.84 -5.76 2.33; H4 -1.35 -4.73 2.21; C5 -3.26 -3.68 2.10; H6 -4.28 -3.79 2.48; C7 -2.77 -2.33 1.91; H8 -3.47 -1.56 2.26; C9 -1.34 -1.98 2.08; H10 -0.70 -2.86 2.26; H11 -1.26 -1.39 3.03; C12 -2.25 -1.28 5.34; H13 -2.35 -2.15 6.00; H14 -3.16 -0.96 4.82; C15 -1.08 -0.63 5.22; H16 -0.23 -0.98 5.81; C17 -0.85 0.55 4.38; H18 -0.06 1.21 4.75; C19 -1.68 1.01 3.37; H20 -1.59 2.05 3.04; H21 -2.65 0.55 3.17; C22 1.71 -1.57 2.13; H23 1.96 -2.61 2.38; H24 1.15 -1.23 3.08; C25 2.75 -0.62 1.71; H26 3.78 -0.78 2.09; C27 2.18 0.78 1.76; H28 2.99 1.95 1.69; C29 1.63 1.21 3.04; H30 2.03 0.73 3.94; H31 1.36 2.26 3.16; O32 3.58 2.97 1.19; Mo(s) -1.30 -1.29 -0.06; Mo(s) -2.10 1.26 0.00; Mo(s) 1.46 -1.27 -0.10; Mo(s) 0.60 1.35 -0.01; Mo(s) -3.13 -3.86 -0.13; Mo(s) -2.38 -6.40 -0.12; Mo(s) -4.04 -1.29 -0.08; Mo(s) 4.07 -1.19 -0.26; Mo(s) 3.29 1.34 -0.20; Mo(s) 2.31 3.93 -0.11; Mo(s) 5.01 3.88 -0.11; O(l) -1.82 2.98 1.08; O(l) -3.77 -7.33 1.07; O(l) -3.61 0.39 1.09"}}, "notes": ["Some of the clean face's values are from a cell of another width."], "doubts": ["Some of these results are doubtful; see the notes after them."], "notes_on_the_results": {"doubts": ["In rev-vdW-DF2 1 of 7 starts of Mo(CH2CHCHCH2)3* on the clean face didn't stay as they were. The lowest of those became Mo(CH2CHCHCH2)2(CH2CHCHCH)* + H*, 3.44 eV above the given state, which may be short-lived."]}, "run_times": ["a search for a fragment's layers with the learned potential PET-MAD (137 atoms): 3,365 s on 16 vCPUs (AMD EPYC).", "anneals by molecular dynamics, and relaxations with a learned potential, and not DFT (116 atoms): 121 s on one shared H100.", "relaxations with a learned potential, and not DFT (116 atoms): 2 s on one shared H100.", "rev-vdW-DF2 relaxation of a slab in our DFT code, 4 runs (116 atoms): 97 to 156 s each on 16 vCPUs (AMD EPYC).", "rev-vdW-DF2 single point on a slab in our DFT code, with a search for lower electronic states, 3 runs (116 atoms): 46 to 705 s each on 16 vCPUs (AMD EPYC).", "a search for a fragment's poses with the learned potential PET-MAD (131 atoms): 1,728 s on 16 vCPUs (Intel Xeon).", "a search for a step's saddles with the learned potential PET-MAD, 3 runs (132 to 148 atoms): 679 to 4,184 s each on 16 vCPUs (AMD EPYC).", "a search for a fragment's poses among spectators with the learned potential PET-MAD (147 atoms): 2,079 s on 16 vCPUs (Intel Xeon).", "rev-vdW-DF2 search for a saddle and its ends in our DFT code, with the learned potential PET-MAD choosing the steps, 3 runs (148 atoms): 1,423 to 4,037 s each on 16 vCPUs (AMD EPYC, Intel Xeon).", "r²SCAN+rVV10 single point on a slab in our DFT code, with a search for lower electronic states, 2 runs (116 to 148 atoms): 399 to 425 s each on 16 vCPUs (AMD EPYC).", "optB88-vdW single point on a slab in our DFT code, with a search for lower electronic states, 2 runs (116 to 148 atoms): 96 to 184 s each on 16 vCPUs (AMD EPYC).", "RPBE single point on a slab in our DFT code, with a search for lower electronic states, 2 runs (116 to 148 atoms): 96 to 305 s each on 16 vCPUs (AMD EPYC, Intel Xeon).", "a run of our DFT code that needed more memory (148 atoms): 690 s on 16 vCPUs (Intel Xeon).", "rev-vdW-DF2 single point on a slab in our DFT code, with a search for lower electronic states (148 atoms): 635 s on 32 vCPUs (Intel Xeon).", "rev-vdW-DF2 force constants of an adsorbate by finite differences in our DFT code, 6 runs (148 atoms): 1,234 to 4,349 s each on 16 vCPUs (AMD EPYC, Intel Xeon)."]}